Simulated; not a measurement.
{"formula": "CsTiGeI6", "space_group": "C2", "property": "band gap", "method": {"name": "HSE06, without phonons or spin–orbit coupling, but for the values that name the coupling", "program": "dft", "known_error": "In our tests on 44 magnetic insulators of 3d metals, HSE06 missed the measured gap, mostly an edge of absorption, by 0.7 eV on average, and was usually too wide."}, "notes": ["The least direct gap is taken within one spin.", "HSE06's band edges were sought on its k-mesh, at points where the ground state's bands lie at or near their edges, and where its own levels pointed to a narrower gap. So a place that symmetry doesn't fix is usually taken from those bands, and is only rough.", "HSE06 can hold up moments and open a false gap in a compound that is really a metal, as many with one d electron or a mixed valence are.", "That is with the moments along c, and is only an estimate, since a magnet's band edges may be other states in the two methods.", "Coordinates of k are in the reciprocal axes of the conventional cell.", "The remaining notes are on the crystal's structure and ground state.", "The crystal's structure is within 0.1 Å of space group P312.", "r²SCAN+U+rVV10 can choose the wrong magnetic order, or give one to a crystal that really has none.", "A U can give moments to a compound with one d electron that really has none, as it does the metal SrVO₃, and VO₂, whose ions really pair.", "With a U, an order of the d orbitals can distort a crystal far more than it really does."], "caution": "The crystal's structure or ground state is in some doubt; see the notes after the results.", "structure": {"cell": {"a": 7.444, "b": 12.913, "c": 8.58, "beta": 90.12}, "sites": [["Cs", "2a", 0, 0, 0], ["Ti", "2b", 0, 0.6662, 0.5], ["Ge", "2b", 0, 0.3309, 0.5], ["I", "4c", 0.1378, 0.5079, 0.6922], ["I", "4c", 0.1682, 0.816, 0.6909], ["I", "4c", 0.1898, 0.1778, 0.6933]], "relaxed_in": "r²SCAN+U+rVV10 (U = 1.4 eV on Ti)", "starting_structure": "a calculated one from the Alexandria database"}, "values": {"band_gap_eV": 1.95, "gap_type": "indirect", "valence_top_at": "zone-boundary point k = (0, 0, 0.5)", "conduction_bottom_at": "near k = (0.5, 0.01, −0.45)", "least_direct_gap_eV": 2.06, "least_direct_gap_at": "zone-boundary point k = (0, 0, 0.5)", "band_gap_with_spin_orbit_eV": 1.93, "sizes_of_the_largest_moments_within_atomic_spheres_μB": {"Ti": 0.93}}, "ground_state": {"method": "r²SCAN+U+rVV10", "program": "dft", "energy_above_hull_meV_per_atom": 62, "band_gap_eV": 1.22, "band_gap_with_spin_orbit_eV": 1.2, "magnetic_order": "ferromagnetic", "kind_of_order_is_decided_in_this_method": false}, "notes_on_the_results": {"notes": ["Both edges belong to the majority spin.", "The gap with spin–orbit coupling is HSE06's, less the 0.02 eV that the coupling takes from the gap in r²SCAN+U+rVV10 on this structure.", "The remaining notes are on the crystal's structure and ground state.", "The crystal's relaxation began in space group P312 with 9 atoms in the primitive cell, and didn't keep that symmetry.", "The magnetic order is undecided, since the lowest states are too close to rank with confidence. The spins lie 7.4 Å or more apart and hardly couple, so they would be paramagnetic at all but the lowest temperatures.", "The gap depends on the order: in r²SCAN+U+rVV10 and on the same k-points, another state, with opposed spins and no net moment, has a gap that is 0.07 eV wider."]}, "run_times": {"this_property": ["HSE06 single point with band energies (9 atoms, 3×3×3 k-mesh, bands at 6 k-points, spin-polarised): 3.7 min on 16 vCPUs (Intel Xeon)."]}}